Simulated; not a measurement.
{"formula": "Mg2Pt3Zn4", "space_group": "C2/m", "property": "Bader charges", "method": {"name": "r²SCAN, with Bader's analysis of the density", "program": "our DFT code", "known_error": "In our tests on over 100 crystals, our DFT code's and VASP's mean charges of an element differed by 0.01 e in the median, and by about 0.3 e at most, in perchlorates, where our DFT code's match a calculation with all the electrons."}, "notes": ["Sites are numbered by element in the order of the structure's list, and are given only where an element's atoms differ by 0.05 e or more.", "A Bader charge is not an oxidation state: in a salt it's usually smaller, and in an alloy it also counts how the atoms share the space.", "Our own script averages the atoms' charges, and gives any maximum of the density on a bond between two like atoms of a non-metal or metalloid to those atoms.", "Electrons between the atoms, as in an electride, count as an atom's unless the density has a maximum there.", "The values leave out spin–orbit coupling."], "structure": {"cell": {"a": 8.802, "b": 3.915, "c": 8.216, "beta": 109.98}, "sites": [["Mg", "4i", 0.3368, 0, 0.7714], ["Pt", "2a", 0, 0, 0], ["Pt", "4i", 0.3308, 0, 0.4258], ["Zn", "4i", 0.0063, 0, 0.3445], ["Zn", "4i", 0.3307, 0, 0.1056]], "relaxed_in": "r²SCAN", "starting_structure": "a calculated one from the Alexandria database"}, "values": {"mean_charges_e": {"Mg": 1.62, "Pt": -1.34, "Zn": 0.19}, "charges_of_unlike_sites_e": {"Pt1": -1.6, "Pt2": -1.2, "Zn1": 0.3, "Zn2": 0.08}, "mean_basin_volumes_Å3": {"Mg": 5.2, "Pt": 22.8, "Zn": 13.6}}, "ground_state": {"method": "r²SCAN", "program": "our DFT code", "energy_above_hull_meV_per_atom": 52, "magnetic_order": "none"}, "run_times": {"this_property": ["Our DFT code, r²SCAN single point with Bader charges (9 atoms, 675 k-points): 20 s on 16 vCPUs (AMD EPYC)."]}}